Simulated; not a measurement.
{"formula": "Ge64O", "space_group": "P-43m", "property": "relaxed structure and formation energy", "method": {"name": "r²SCAN", "program": "dft", "known_error": "On alloys and other crystals with few anions or none in our tests, it missed measured formation enthalpies by 0.05 eV per atom and volumes by 1.5% on average. Its competing phases and elements may have used any of our builds. Put on one zero, their energies agreed within 0.13 meV per atom in nine of ten, but about one magnetic run in fifty ended in another state."}, "notes": ["A learned potential took the relaxation's first steps, and DFT finished it. No distortion of lower symmetry was looked for, except any that an order of spins or orbitals brings, so the crystal may be unstable against one.", "The hull is built from a list of measured and predicted phases of these elements, in the same method. Most of those were relaxed by a learned potential and then loosely by DFT, which in a few left the potential's cell as it was.", "The states at the Fermi level are averaged over about 0.1 eV.", "A label such as Ge1 counts that element's sites, in the structure's order.", "The formation energy is relative to diamond Ge and O₂ molecules.", "Our list of phases has no other structure of this formula, so none was compared."], "values": {"formation_energy_eV_per_atom": 0.016, "energy_above_hull_meV_per_atom": 58, "cohesive_energy_eV_per_atom": 3.85, "band_gap_eV": 0.0, "states_at_fermi_level_per_eV_per_atom": 0.19, "unenhanced_sommerfeld_coefficient_mJ_per_K2_per_mol_of_atoms": 0.45, "density_g_per_cm3": 5.27, "volume_Å3_per_atom": 22.62, "magnetic_order": "none", "dimensions_of_bonding": 3, "is_polar": false, "nearest_neighbours_Å": {"Ge–O": 2.16, "Ge–Ge": 2.44}, "neighbours": {"Ge1": "1 O at 2.16 Å and 4 Ge (3 at 2.45 and 1 at 2.64 Å)", "Ge2": "4 Ge (3 at 2.47 and 1 at 2.64 Å) [tetrahedron]", "Ge3, Ge4, Ge5, Ge6, Ge7, Ge8 and Ge9": "4 Ge at 2.44 to 2.47 Å [tetrahedron, angles 92 to 113°]", "O": "4 Ge at 2.16 Å [OGe₄ tetrahedron]"}, "lowest_mixture_of_other_formulas": [{"formula": "Ge", "share_of_atoms": 0.977}, {"formula": "GeO2", "space_group": "P4_2/mnm", "share_of_atoms": 0.023, "formation_energy_eV_per_atom": -1.818, "structure_is_from": "the Materials Project"}], "energy_above_that_mixture_meV_per_atom": 58}, "structure": {"cell": {"a": 11.371}, "sites": [["Ge", "4e", 0.1096, 0.1096, 0.1096], ["Ge", "4e", 0.2438, 0.2438, 0.2438], ["Ge", "4e", 0.6252, 0.6252, 0.6252], ["Ge", "4e", 0.7506, 0.7506, 0.7506], ["Ge", "6f", 0.2595, 0, 0], ["Ge", "6g", 0.2497, 0.5, 0.5], ["Ge", "12h", 0.2527, 0.5, 0], ["Ge", "12i", 0.1261, 0.1261, 0.6213], ["Ge", "12i", 0.3731, 0.3731, 0.1267], ["O", "1a", 0, 0, 0]], "relaxed_in": "r²SCAN", "before_relaxation": {"source": "a calculated one from the Open Quantum Materials Database", "space_group": "P-43m", "cell": {"a": 11.518}, "sites": [["Ge", "4e", 0.1094, 0.1094, 0.1094], ["Ge", "4e", 0.2429, 0.2429, 0.2429], ["Ge", "4e", 0.6252, 0.6252, 0.6252], ["Ge", "4e", 0.7507, 0.7507, 0.7507], ["Ge", "6f", 0.2595, 0, 0], ["Ge", "6g", 0.2497, 0.5, 0.5], ["Ge", "12h", 0.2531, 0.5, 0], ["Ge", "12i", 0.1261, 0.1261, 0.6211], ["Ge", "12i", 0.373, 0.373, 0.1273], ["O", "1a", 0, 0, 0]]}}, "notes_on_the_results": {"notes": ["No moments survive from a start with parallel spins."]}, "run_times": {"relaxation_and_ground_state": ["The learned potential PET-MAD, first guess at the structure, which DFT may not use (65 atoms): 13 s on 4 vCPUs (Intel Xeon).", "r²SCAN single point, 3 runs (65 atoms): from 49 s (3×3×3 k-mesh, light settings) to 5.2 min (128 k-points) on 4 vCPUs, summing to 8.2 min.", "r²SCAN single point (65 atoms, 3×3×3 k-mesh, spin-polarised, light settings): 5 s on one H100 GPU.", "r²SCAN relaxation (65 atoms, 32 k-points, 5 steps): 3.6 min on 4 vCPUs (Intel Xeon 6975P-C).", "r²SCAN single point with band energies (65 atoms, 32 k-points, bands at 14 k-points): 5 s on one H100 GPU.", "Together these used 48 vCPU-minutes and 9 s of an H100."]}}